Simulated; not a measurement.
{"formula": "Zr(PO4)F", "space_group": "C2/c", "property": "point defect", "of": {"defect": "F vacancy"}, "method": {"name": "DD-RSH-CAM supercell at one k-point, with the atoms held where r²SCAN left them after a search in PBEsol, and corrected for its size", "program": "VASP 6.6.1, with our DFT code for the band gap and the permittivities, and pydefect 0.10.1 for the correction", "known_error": "Seven anion vacancies' levels were 0.2 eV from measured ones on average."}, "notes": ["Charges from +1 to −3 were calculated, in a supercell of 70 atoms whose images lie 10.7 Å apart. There, at one mean-value k-point, away from Γ, VASP relaxed twelve defect structures with PBEsol, and then, with r²SCAN, the best at each charge that the defect held. A relaxation stops, often at its first step in the second functional, once it is predicted to gain under 4 meV more in the first or 8 meV in the second, and that gain is counted. One that runs out of steps may have up to 50 meV left. The size correction (after Kumagai and Oba) uses a static permittivity of 7.9 to 10.6 by axis.", "A charge more negative than −1 would be unusual for this defect, and isn't counted.", "The remaining notes are on the crystal's structure and ground state.", "The gap in r²SCAN is typically 20 to 30% too narrow, by our tests."], "caution": "Some of these results are doubtful; see the notes after them.", "structure": {"cell": {"a": 7.717, "b": 7.373, "c": 7.715, "beta": 117.81}, "sites": [["Zr", "4c", 0.25, 0.25, 0], ["P", "4e", 0, 0.1303, 0.25], ["O", "8f", 0.0978, 0.2494, 0.1585], ["O", "8f", 0.1553, 0.0084, 0.408], ["F", "4e", 0, 0.6632, 0.25]], "relaxed_in": "r²SCAN", "starting_structure": "a guess, made by putting other elements into another crystal's structure, and relaxing or resizing it with learned potentials"}, "values": {"host_band_gap_eV": 8.68, "stable_charges": [1, 0, -1], "further_charges_may_be_stable": true, "transition_levels": [{"charges": "+1/0", "above_valence_band_eV": 6.14, "below_conduction_band_eV": 2.54}, {"charges": "0/-1", "above_valence_band_eV": 6.68, "below_conduction_band_eV": 2.0}]}, "ground_state": {"method": "r²SCAN", "program": "our DFT code", "energy_above_hull_meV_per_atom": 7, "magnetic_order": "none"}, "notes_on_the_results": {"notes": ["VASP then ran DD-RSH-CAM on five of the defect's structures and on the perfect cell, with the atoms held. Those are the states that were stable in r²SCAN or might become so, and the hybrid hasn't tested any other charge. The valence-band top is the perfect cell's highest level, moved by r²SCAN's step from its k-point to the true top, and the gap of 8.7 eV is DD-RSH-CAM's by our DFT code. DD-RSH-CAM's share of exact exchange falls from 100% at short range to 34% at long range, which is the inverse of the crystal's electronic permittivity, and is half way between at 0.4 Å. Where a band edge is made of d levels whose shell isn't full, DD-RSH-CAM's gap can be far too wide: by 1 to 3 eV in the monoxides from MnO to NiO (Liu et al., 2020, J. Phys.: Condens. Matter 32, 015502). In our tests it is 0.7 eV too wide in TiO₂, whose shell is empty, and in LiCoO₂, whose cobalt has no moment, it is 6.5 eV where HSE06 gives 4.2.", "As the Fermi level rises through the gap, the defect's charge seems to go from +1 to 0, then −1, then −2. (+1/0) lies 6.14 eV above the valence-band top and 2.54 eV below the conduction-band bottom. (0/−1) lies 6.68 eV above the valence-band top and 2.00 eV below the conduction-band bottom. (−1/−2) isn't settled, and came out 8.26 eV above the valence-band top and 0.42 eV below the conduction-band bottom.", "Counting from the valence-band top, the study from r²SCAN's energies, in HSE06's gap of 6.1 eV, has (+1/0) at 4.39 eV; (0/−1) at 4.96 eV. That puts (+1/0) 1.75 eV and (0/−1) 1.17 eV below HSE06's conduction-band bottom.", "At a charge of +1, its 2 nearest Zr (at first 2.09 Å away) move about 0.35 Å outwards. At a charge of 0, with one unpaired electron and 89% of the atoms' spin on two Zr, its 2 nearest Zr (at first 2.09 Å away) move about 0.1 Å inwards. At a charge of −1, its 2 nearest Zr (at first 2.09 Å away) move about 0.3 Å inwards. At a charge of −2, with one unpaired electron and 92% of the atoms' spin on two Zr, its 2 nearest Zr (at first 2.09 Å away) move about 0.4 Å inwards.", "At a charge of −2 the defect has more electrons than its kind usually holds. The extra electrons may be trapped on the host's atoms beside it, and no run shows whether they would be lower if trapped far away.", "The study in r²SCAN has these doubts, which the hybrid hasn't tested. With the Fermi level at the conduction-band bottom, O on F's site and a distant vacancy of O together cost 2.7 eV less, so there this vacancy may turn into such a pair."]}, "run_times": {"this_property": ["Our DFT code, r²SCAN DFPT permittivity and Born charges with their ground state (14 atoms, 45 k-points, further k-points of its own for the field's response): 13 s on 16 vCPUs (AMD EPYC).", "Our DFT code, RPA@r²SCAN dielectric matrix at one q-point with its ground state (14 atoms, 3 k-points, 810 empty bands, 150 eV screening cutoff): 14 s on 16 vCPUs (Intel Xeon).", "Our DFT code, DD-RSH-CAM single point (14 atoms, 45 k-points): 51 s on 16 vCPUs (Intel Xeon).", "Our DFT code, DD-RSH-CAM's screened stand-in single point with band energies (14 atoms, 45 k-points, bands at 5 k-points): 2.2 min on 16 vCPUs (Intel Xeon).", "Our DFT code, r²SCAN single point (14 atoms, 45 k-points): 8 s on 4 vCPUs (Intel Xeon).", "Our DFT code, HSE06 single point with band energies (14 atoms, 45 k-points, bands at 5 k-points): 53 s on 16 vCPUs (Intel Xeon).", "Our DFT code, r²SCAN single point with band energies (14 atoms, 96 k-points, bands at 4 k-points): 11 s on 4 vCPUs (Intel Xeon).", "Our DFT code, r²SCAN DFPT Γ-point phonons, permittivity and Born charges with their ground state (14 atoms, 45 k-points, further k-points of its own for the field's response): 35 s on 16 vCPUs (Intel Xeon).", "pydefect, finite-size charge corrections, 17 runs: 2 to 3 s each on 4 vCPUs, summing to 40 s.", "Its runs, timed or not, include those on the perfect crystal, and the semilocal search for the defect's structures."]}}